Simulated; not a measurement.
{"reaction": "PMe2F → PMe2 + F", "what": "Loss of F from fluorodimethylphosphine as a radical, in the gas", "ligands": {"Me": "methyl"}, "about": "Each species is calculated as one uncharged molecule in vacuum, in its lowest form found, whatever its form in a real solid, liquid or vapour. Molecules are chosen to fill series, and some have never been made.", "series": ["Loss of F from MMe2F as a radical, in the gas", "Loss of X from PMe2X as a radical, in the gas", "Loss of F from PFZ2 as a radical, in the gas"], "method": {"program": "The DFT code, in Gaussian basis sets, with all electrons and scalar relativity (X2C).", "structures": "Shapes, conformers and spins were searched with the learned potential OrbMol-v2. The lowest few of each spin were then relaxed in PBE0-D3(BJ), which also gave the harmonic vibrations. That used x2c-TZVPPall on C and H, and the energies' basis on other atoms.", "energies": "Single points on those structures, each with a search for lower electronic states, in x2c-TZVPPall (quadruple zeta from K on) with added diffuse functions, and with no counterpoise correction. Open shells are unrestricted, and so is a singlet where that lowers it. Each species has the spin that is lowest in ωB97M-V, which is the main method. ωB97M(2) is a double hybrid.", "CCSD(T)": "On restricted Hartree–Fock orbitals, in x2c-TZVPPall, plus MP2's change on going to x2c-QZVPPall with added diffuse functions. Hf to Hg instead have cc-pwCVTZ-PP and cc-pwCVQZ-PP, with core potentials. The valence is correlated, with any shells just under it, and the rest is frozen. It isn't extrapolated to a complete basis.", "thermal_terms": "An ideal gas at 1 bar, of rigid rotors with PBE0-D3(BJ)'s unscaled harmonic vibrations. The entropy of modes under about 100 cm⁻¹ is damped by Grimme's formula. Only one conformer counts, so entropies and free energies of floppy molecules are rough. All the methods share these terms, and the spin–orbit shift.", "charges_and_bond_orders": "Intrinsic charges and spin populations come from the DFT code's own form of intrinsic atomic orbitals, and bond orders are Wiberg–Mayer indices in similar orbitals.", "spin_orbit_coupling": "Only degenerate radicals' first-order lowering is counted, from their PBE0 orbitals, or for a free atom from the DFT code's built-in PBE atom."}, "check_against_measurements": "On 36 measured main-group bond enthalpies (nearly all to H, halogens or alkyls, and none of them to Ga or In), ωB97M-V is off by a mean of 10 kJ/mol (3.1%), and passes the marks that were set beforehand. Its changes between like molecules are 18% off, and 40 of the 40 clear ones have the right sign. The other methods' mean errors are PBE0-D3(BJ) 4.7% on 39, r²SCAN-D4 5.4% on 39, ωB97M(2) 3.3%, CCSD(T) 3.3% on 38. Cases that the two ωB97M functionals were probably fitted to don't count for those.", "check_of_the_search": "Of 139 random reactions that were searched again, with 2.5 times the effort and other random starts, 0 of 263 species and 2 of 32 saddles came out over 4 kJ/mol lower. The largest fall in a barrier was 41 kJ/mol (13%). The reaction enthalpies moved by a mean of 0.1 kJ/mol (0.04%). That leaves out 1 whose repeat hadn't ended.", "products_less_reactants": {"enthalpy_at_298_K_kJ_per_mol": {"ωB97M-V": 505.7, "PBE0-D3(BJ)": 482.4, "r²SCAN-D4": 487.6, "ωB97M(2)": 500.7, "CCSD(T)": 495.5}, "agreement": "The 5 values agree on its sign. They span 23 kJ/mol, or 5% of ωB97M-V's.", "its_parts_kJ_per_mol": {"ωB97M-V electronic energy": 513.2, "spin–orbit shift": -1.7, "PBE0-D3(BJ) zero-point energy": -10.2, "heating to 298 K": 4.4}, "PBE0-D3(BJ)_entropy_at_298_K_J_per_mol_K": 139, "ωB97M-V_Gibbs_energy_at_1_bar_kJ_per_mol": {"298 K": 464, "500 K": 436, "700 K": 408}, "D3(BJ)_dispersion's_part_of_PBE0's_value_kJ_per_mol": 2.2}, "the_broken_bond_in_PBE0-D3(BJ)": {"ligand": "F", "distances_Å": {"P–F": 1.62}, "bond_order": 0.68, "relaxed_force_constant_N_per_m": 428, "ligand's_intrinsic_charge_e": -0.53, "ligand's_Bader_charge_e": -0.82, "electronic_energy_to_part_the_unrelaxed_fragments_kJ_per_mol": 491, "their_relaxation_afterwards_kJ_per_mol": {"the rest": -2, "the ligand": 0}}, "ceilings_on_the_rate": {"method": "A rough ceiling, as no path was searched: the equilibrium constant, times the rate at which the two products would rejoin if every collision of hard spheres 5 Å across did so, and at most kT/h. A barrier to rejoining, a change of spin or the need to line up makes the real rate lower, perhaps by powers of ten. It's the forward rate alone, in the high-pressure limit, so a small molecule at a reactor's pressure can be far slower, and a surface far faster. The rates aren't checked against measurements, and an error of 10 kJ/mol changes one 8-fold at 300 °C. The methods share their entropies, whose error can be tenfold too, and isn't in the spread.", "200 °C": {"log10_of_the_rate_per_s": {"ωB97M-V": -38.5, "PBE0-D3(BJ)": -36.0, "r²SCAN-D4": -36.6, "ωB97M(2)": -38.0, "CCSD(T)": -37.4}, "spread_across_methods_in_powers_of_ten": 2.6, "in_ωB97M-V": {"set_by": "the products' parting", "ΔH_kJ_per_mol": 507, "log10_of_the_prefactor_of_exp(−ΔH/RT)_per_s": 17.4}}, "300 °C": {"log10_of_the_rate_per_s": {"ωB97M-V": -28.8, "PBE0-D3(BJ)": -26.7, "r²SCAN-D4": -27.2, "ωB97M(2)": -28.4, "CCSD(T)": -27.9}, "spread_across_methods_in_powers_of_ten": 2.1, "in_ωB97M-V": {"set_by": "the products' parting", "ΔH_kJ_per_mol": 507, "log10_of_the_prefactor_of_exp(−ΔH/RT)_per_s": 17.3}}, "400 °C": {"log10_of_the_rate_per_s": {"ωB97M-V": -22.0, "PBE0-D3(BJ)": -20.2, "r²SCAN-D4": -20.6, "ωB97M(2)": -21.6, "CCSD(T)": -21.2}, "spread_across_methods_in_powers_of_ten": 1.8, "in_ωB97M-V": {"set_by": "the products' parting", "ΔH_kJ_per_mol": 507, "log10_of_the_prefactor_of_exp(−ΔH/RT)_per_s": 17.3}}}, "species": [{"species": "PMe2F", "name": "fluorodimethylphosphine", "formula": "C2H6FP", "spin": "singlet", "starts_relaxed": {"by the learned potential": 16, "by DFT, until clearly higher": 1}, "in_PBE0-D3(BJ)": {"bonds_to_the_centre": [{"ligand": "Me", "count": 2, "distances_Å": {"P–C": 1.826}, "bond_order": 0.97, "relaxed_force_constant_N_per_m": 296, "ligand's_intrinsic_charge_e": -0.19}, {"ligand": "F", "count": 1, "distances_Å": {"P–F": 1.62}, "bond_order": 0.68, "relaxed_force_constant_N_per_m": 428, "ligand's_intrinsic_charge_e": -0.53}], "angles_degrees": {"C–P–C": [99], "C–P–F": [99]}, "centre's_charge_e": {"intrinsic": 0.91, "Bader": 1.86}, "dipole_moment_D": 2.14, "highest_filled_level_eV": -6.87, "orbital_gap_eV": 6.69, "zero_point_energy_kJ_per_mol": 203.3, "entropy_at_298_K_J_per_mol_K": 313, "strongest_harmonic_infrared_bands_[cm⁻¹,km/mol]": [[775, 102], [853, 25], [892, 34], [962, 30], [1312, 19]], "atoms_Å": "P 0.000 0.000 0.000; C 0.494 0.894 -1.514; H 0.177 1.935 -1.417; H 1.574 0.859 -1.673; H -0.016 0.466 -2.377; C 1.192 0.742 1.168; H 2.211 0.721 0.778; H 1.153 0.212 2.120; H 0.896 1.779 1.347; F 0.774 -1.395 -0.280"}}, {"species": "PMe2", "name": "dimethylphosphorus", "formula": "C2H6P", "spin": "doublet", "⟨S²⟩_in_ωB97M-V": 0.753, "starts_relaxed": {"by the learned potential": 16, "by DFT, until clearly higher": 1}, "in_PBE0-D3(BJ)": {"bonds_to_the_centre": [{"ligand": "Me", "count": 2, "distances_Å": {"P–C": 1.839}, "bond_order": 1.02, "relaxed_force_constant_N_per_m": 285, "ligand's_intrinsic_charge_e": -0.17}], "angles_degrees": {"C–P–C": [98]}, "centre's_charge_e": {"intrinsic": 0.34, "Bader": 1.01}, "centre's_intrinsic_spin_population": 0.97, "dipole_moment_D": 1.52, "highest_filled_level_eV": -5.94, "orbital_gap_eV": 3.81, "zero_point_energy_kJ_per_mol": 193.1, "entropy_at_298_K_J_per_mol_K": 293, "strongest_harmonic_infrared_bands_[cm⁻¹,km/mol]": [[718, 21], [967, 27], [1459, 22], [3030, 22], [3103, 15]], "atoms_Å": "P 0.000 0.000 0.000; C 0.549 -0.385 -1.713; H -0.306 -0.633 -2.349; H 1.062 0.476 -2.142; H 1.233 -1.237 -1.720; C -0.792 -1.613 0.393; H -1.197 -1.593 1.405; H -0.068 -2.429 0.323; H -1.608 -1.826 -0.304"}}, {"species": "F", "name": "fluorine atom", "formula": "F", "smiles": "[F]", "spin": "doublet", "⟨S²⟩_in_ωB97M-V": 0.752}], "run_times": ["search over shapes, conformers and spins, with the learned potential OrbMol-v2, 2 runs (9 to 10 atoms): 14 to 25 s each on 4 vCPUs (AMD EPYC).", "PBE0-D3(BJ) relaxations and vibrations, in the DFT code, 3 runs (1 to 10 atoms): 4 to 53 s each on 4 vCPUs (AMD EPYC).", "single points in four functionals, with PBE0's charges and bond orders, in the DFT code, 3 runs (1 to 10 atoms): 3 to 63 s each on 4 vCPUs (AMD EPYC).", "CCSD(T) in a triple-zeta basis, and MP2 in a quadruple-zeta one, in the DFT code, 2 runs (9 to 10 atoms): 25 to 36 s each on 8 vCPUs (AMD EPYC).", "CCSD(T) in a triple-zeta basis, and MP2 in a quadruple-zeta one, in the DFT code (1 atoms): 4 s on 4 vCPUs (AMD EPYC).", "PBE0-D3(BJ) single points of the two unrelaxed fragments, in the DFT code (9 atoms): 8 s on 4 vCPUs (Intel Xeon)."]}